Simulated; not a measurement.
{"formula": "LuCuO3", "space_group": "Pnma", "property": "refractive index and optical absorption", "method": {"name": "r²SCAN by independent particles, moved to HSE06's gap, without excitons, local fields, phonons or spin–orbit coupling", "program": "dft"}, "notes": ["r²SCAN puts lutetium's filled 4f level too high, so it may form the valence top here or mix into it, where a real crystal's doesn't.", "The onsets share the error of HSE06's gap. In our one test on a compound with trivalent Cu, Ag or Au, the mixed-valent AgO, HSE06's gap was a few tenths of an eV narrower than the measured one, though it often overstates other metals' gaps between d levels.", "Coordinates of k are in the reciprocal axes of the conventional cell."], "caution": "Some of these results are doubtful; see the notes after them.", "structure": {"cell": {"a": 6.124, "b": 6.878, "c": 5.133}, "sites": [["Lu", "4c", 0.1036, 0.25, 0.4763], ["Cu", "4a", 0, 0, 0], ["O", "4c", 0.4499, 0.25, 0.6274], ["O", "8d", 0.1544, 0.5522, 0.7026]], "relaxed_in": "r²SCAN", "starting_structure": "a calculated one from the Open Quantum Materials Database"}, "values": {"refractive_index_at_long_wavelengths": 2.77, "electronic_permittivity": 7.65, "refractive_index_at_589_nm": 3.78, "refractive_index_at_589_nm_by_polarisation": {"along a": 3.46, "along b": 3.6, "along c": 4.25}, "birefringence_at_long_wavelengths": 0.211, "birefringence_at_589_nm": 0.792, "abbe_number": null, "onset_of_direct_absorption_at_1_per_μm_eV": 1.89, "onset_above_band_gap_eV": 0.18, "onset_of_direct_absorption_at_10_per_μm_eV": 2.07, "direct_absorption_at_589_nm_per_μm": 15, "efficiency_of_an_ideal_solar_cell_0.5_μm_thick_by_direct_absorption_percent": 23.8}, "ground_state": {"method": "r²SCAN", "program": "dft", "energy_above_hull_meV_per_atom": 47, "magnetic_order": "none"}, "notes_on_the_results": {"notes": ["The shift to HSE06's gap, of 1.25 eV, is probably set by d or f levels. It would then be false for the other transitions, and this spectrum far from the real one.", "Every transition is moved up by 1.25 eV, which makes the least direct gap 1.76 eV, as in HSE06. The band gap in HSE06 is 1.70 eV, and without phonons nothing is absorbed between the two.", "The transition across r²SCAN's least direct gap, at a point near k = (0.1, 0, 0.34), is forbidden or nearly so: its Kane energy 2|p|²/m is under 0.01 eV. No transition at that point up to 3.0 eV higher has a mean Kane energy of 1 eV.", "Some polarisation reaches 1 per μm at 1.77 eV, and at 1.93 eV all of them do, a spread of 0.16 eV. By axis, it is first reached at 1.92 eV along a, 1.77 eV along b and 1.93 eV along c. In between, the strongest absorption falls back to 1.1 per μm, at 1.84 eV.", "Up to 9 eV, the mean ε₂, smoothed, has peaks of 9.1 at 2.7 eV and 9.9 at 3.3 eV.", "Light of 589 nm lies above the direct gap, so the index there is the real part of a complex one, which we haven't tested and which can change fast with the wavelength. The mean index doesn't rise from 656 nm to 486, where it is 3.48 and 3.37, so it has no Abbe number.", "Sunlight (AM1.5G) offers 22.4 mA/cm² above the band gap of 1.70 eV, of which a film 500 nm thick on a mirror, with no reflection at its front, absorbs 18.4 by direct transitions. With only the radiative loss of a perfect absorber with that gap, a film's efficiency would be 23.8%. That is as uncertain as the absorption near the edge.", "The shift exceeds the gap that it corrects, so the strength of the absorption near the edge is uncertain.", "If this gap lies between the filled and the empty d levels of Cu, HSE06 may overstate it, since in pyrite it sets such levels over 1 eV farther apart than GW does (Zhang and Jiang, 2021, Front. Chem. 9, 747972). The onsets would then be too high, and the index too low.", "In hindsight, the test on AgO probably shows no error of HSE06's.", "The remaining notes are on the crystal's structure and ground state.", "Learned potentials relaxed some other structures of this formula and put them higher, and DFT didn't calculate them, so one may still be lower.", "In r²SCAN, a gap as narrow as this crystal's is often half the real one, or less."], "on_the_method": {"known_error": "In our test on pyrite, in which so large a shift was set by d levels, this method put the edge of absorption over 1 eV too high."}}, "run_times": {"this_property": ["HSE06 single point with band energies (20 atoms, 72 k-points, bands at 7 k-points): 56 s on 16 vCPUs (AMD EPYC).", "r²SCAN single point with independent-particle optics, 2 runs (20 atoms, 160 k-points): 43 s (1 k-point for the optics, 45 empty bands) and 14 min (72 empty bands) on 4 vCPUs (AMD EPYC).", "Together these used 74 vCPU-minutes."]}}